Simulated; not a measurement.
{"formula": "AgSbS2", "space_group": "C2/c", "property": "effective masses", "method": {"name": "r²SCAN without spin–orbit coupling or phonons, as the bare bands' conductivity masses, averaged over each edge's carriers at 300 K", "program": "The DFT code and BoltzTraP2 26.3.1", "known_error": "In our tests against HSE06 with spin–orbit coupling, r²SCAN's mean masses were 8% off for the electrons of 12 semiconductors and 13% off for the holes of nine, which were mostly too light."}, "notes": ["A carrier's mass is the harmonic mean over directions.", "The distance to the next band is the least at one k-point, among the states within 0.1 eV of the edge.", "Spin–orbit coupling on its heavy atoms can change the masses markedly.", "Coordinates of k are in the reciprocal axes of the conventional cell.", "The remaining notes are on the crystal's structure and ground state.", "r²SCAN puts Cu's and Ag's filled d levels too high, so such a compound's gap is typically 0.6 to 1.1 eV too narrow, and can close."], "caution": "The crystal's structure or ground state is in some doubt; see the notes after the results.", "structure": {"cell": {"a": 12.796, "b": 4.627, "c": 13.274, "beta": 98.65}, "sites": [["Ag", "4a", 0, 0, 0], ["Ag", "4e", 0, 0.4918, 0.25], ["Sb", "8f", 0.2451, 0.0244, 0.8722], ["S", "8f", 0.1087, 0.3075, 0.4142], ["S", "8f", 0.1439, 0.1522, 0.699]], "relaxed_in": "r²SCAN", "starting_structure": "a measured one from the Crystallography Open Database"}, "values": {"electron_mass_mₑ": 0.71, "electron_masses_by_direction_mₑ": {"along b": 0.49, "along c": 0.56, "normal to the bc plane": 2.6}, "electron_density_of_states_mass_mₑ": 1.2, "effective_density_of_conduction_states_at_300_K_per_cm3": 3.4e+19, "conduction_bottom_at": "near k = (0.37, 0, 0.12)", "distance_to_the_next_conduction_band_eV": 0.16, "hole_mass_mₑ": 1.4, "hole_masses_by_direction_mₑ": {"along b": 1.2, "at 4° from the normal to the ab plane": 1.3, "at 4° from a": 2.2}, "hole_density_of_states_mass_mₑ": 2.8, "effective_density_of_valence_states_at_300_K_per_cm3": 1.2e+20, "valence_top_at": "near k = (0.03, 0.32, 0)", "distance_to_the_next_valence_band_eV": 0.09}, "ground_state": {"method": "r²SCAN", "program": "dft", "energy_above_hull_meV_per_atom": 0, "magnetic_order": "none"}, "notes_on_the_results": {"notes": ["The remaining notes are on the crystal's structure and ground state.", "Learned potentials relaxed some other structures of this formula and put them higher, and DFT didn't calculate them, so one may still be lower."]}, "run_times": {"this_property": ["r²SCAN single point with band energies, 6 runs (16 atoms, 30 k-points): from 10 s (bands at 50 k-points) to 30 s (bands at 274 k-points) on 16 vCPUs (AMD EPYC), summing to 2.3 min.", "r²SCAN single point with band energies (16 atoms, 30 k-points, bands at 2 k-points): 8 s on 4 vCPUs (AMD EPYC).", "BoltzTraP2, band interpolation and Boltzmann transport (16 atoms, 7 bands, 720 irreducible k-points): 28 s on 4 vCPUs (Intel Xeon).", "Together these used 39 vCPU-minutes."]}}